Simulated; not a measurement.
{"formula": "Ta5NbSn2", "space_group": "P-4m2", "property": "optical response and colour of a metal", "method": {"name": "r²SCAN", "program": "dft", "known_error": "In our tests on 21 metals, its reflectance near 633 nm missed the measured one by 4 percentage points in the median, but by 19 to 28 in copper, TiN and AuAl₂, and in an earlier test by 38 in VN."}, "notes": ["The spectrum is that of independent particles, without local fields or spin–orbit coupling. The free electrons' damping isn't calculated, but taken as 0.1 eV. The transitions between bands are smeared by 0.1 eV, and their lifetimes, which would smooth peaks and dips, are left out.", "A reflectance is a flat surface's at normal incidence, and the colour is that of its mirror reflection in daylight. They and ε are means over polarisations. The film is free-standing and has that mean ε, and the sunlight is AM1.5G. The sphere is far smaller than the wavelength, and a value for a range is a mean over photon energy.", "The lowest plasmon is taken as the first energy at which ε₁ rises through zero with an ε₂ under 2, or under 5 if that zero is sharp. The strongest peak of energy loss can lie far higher. Over 8 eV ε₁ often grazes zero, so the plasmon can be many eV wide, and another zero could have counted. Its energy hasn't been tested against measurement."], "values": {"unscreened_plasma_energy_of_free_electrons_eV": 3.69, "polarisation_of_plasmon_and_onset": "none, as they are those of the mean ε", "lowest_plasmon_eV": 18.71, "interband_onset_eV": null, "reflectance_percent": {"450 nm": 51, "550 nm": 55, "633 nm": 56, "650 nm": 56}, "permittivity_at_633_nm": {"ε1": 4.1, "ε2": 27}, "interband_ε2": {"0.5 eV": 60, "0.75 eV": 43, "1 eV": 25, "1.25 eV": 26, "1.5 eV": 30, "2 eV": 26, "3 eV": 17, "5 eV": 12}, "colour_CIELAB": {"L*": 79, "a*": -1, "b*": 4, "C*": 4}, "sunlight_absorbed_by_an_opaque_piece_percent": 43, "daylight_through_a_10_nm_film_percent": 18, "width_of_hyperbolic_range_eV": 0.0, "absorption_of_a_small_sphere_in_water_um2_per_um3": {"400 to 700 nm": 12, "700 to 1350 nm": 4.4}, "mean_interband_ε2_from_800_to_2500_nm": 34}, "structure": {"cell": {"a": 5.314, "c": 5.258}, "sites": [["Ta", "1a", 0, 0, 0], ["Ta", "4k", 0.2525, 0.5, 0.2485], ["Nb", "1d", 0, 0, 0.5], ["Sn", "2g", 0, 0.5, 0.7483]], "relaxed_in": "r²SCAN", "starting_structure": "a calculated one from the Open Quantum Materials Database"}, "ground_state": {"method": "r²SCAN", "program": "dft", "energy_above_hull_meV_per_atom": 4, "magnetic_order": "none"}, "notes_on_the_results": {"notes": ["The DFT code found the electrons' ground state again for the spectrum, with its own PAW datasets, at the structure that an earlier build had relaxed. The spectrum's ε₁ includes, at each photon energy, the part from the empty bands above those that are summed, and from the atoms' cores where their datasets allow that.", "The mean ε₁ first rises through zero at 1.04 eV, but with an ε₂ of 24 that is too damped to count as a plasmon. The lowest zero that is sharp, or has little loss, is the plasmon at 18.71 eV.", "Up to 8 eV, the mean ε₂ of the transitions between bands has local peaks of 31 at 1.6 eV and 9.1 at 7.4 eV. It is already over 1 at 0.3 eV, the lowest energy that is looked at, so no onset is given. A clear window, in which it stays under 1 just above the plasmon, is looked for only where the plasmon lies under 5 eV.", "At 633 nm, depending on the polarisation, it reflects 56% across c and 58% along c, a contrast of 2 points.", "The absorption of a small sphere of it in water has no strong, clear peak between 0.5 and 5 eV, but rises to 42 μm² per μm³ by 5 eV. The sphere's plasmon needs ε₁ near −3.5 and a small ε₂.", "From 2.19 eV to 2.54 eV, ε₁ is negative for one polarisation and positive for another, and that is the widest of several such stretches. But to count as hyperbolic it has to be larger in size than ε₂ in both, and no such range is 0.05 eV wide. Within that stretch it comes nearest at 2.40 eV, where ε is 2.0 + 22i across c and −2.1 + 22i along c."]}, "run_times": {"this_property": ["r²SCAN single point with independent-particle optics (8 atoms, 392 k-points, 75 empty bands, k·p interpolation between 196 of the k-points): 52 s on 16 vCPUs (Intel Xeon)."]}}